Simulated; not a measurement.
{"what": "The least recoil energy that knocks H off a surface, as in sputtering and in the ion step of plasma atomic layer etching", "surface": "hydroxylated monoclinic HfO₂(-111), with 2.3 terminal OH and 2.3 bridging OH per nm²", "kick": "It's given to the H atom, along the outward normal.", "series": "Other records change the material, its ending, the modifier, its coverage, the kicked atoms or the angle.", "method": "Born–Oppenheimer molecular dynamics in plane-wave PAW DFT, with r²SCAN in VASP, a cutoff of 400 eV and no dipole correction. It has Γ alone, Gaussian smearing of 0.08 eV, whose free energy it follows, and the PAW files H, Hf_pv and O.", "search": "The kicked atoms are given one common velocity, and the rest start still, at 0 K. Velocity Verlet moves them on VASP's forces, with no thermostat and a time step that keeps each move under about 0.1 Å. As bonds stretch, the electrons are solved again from spin-polarised starts, and a lower state is taken. A trial near the threshold then goes back to about where that state became the lower. The energy that it still gains is added to the outward motion of the kicked atoms and their ligands. A trial ends once the leading atom has turned back, or has come clear, with whatever it carries, by 2.5 Å more than the covalent radii's sum and at least 4 Å, or by 0.8 Å less once it's over the whole slab and pulled by under 0.2 eV/Å. One that does neither in 1.6 ps or 700 steps, or that nears the slab's next image, counts as not leaving. One that is clear counts as leaving if it has energy to spare. That is its kinetic energy along the normal, less the binding that remains and the numerical drift of the total energy, of which a hot molecule, or one with atoms that weren't kicked, is charged only its rise's share. The binding comes from the slab and the fragment calculated apart, each neutral and as it stands. Kicks are tried until one that takes it off and one that doesn't lie within 6%. That assumes that a stronger kick never does less, which can fail where the atom runs into others or can take them with it. Where that seemed likely, a weaker kick was tried too.", "limits": "This is one site and one direction, and counts only the first flight. What leaves is taken to be neutral, and the electrons stay in their lowest state that was found. Their total spin is free to change, which a real flight may be too quick for, and would then cost more. There are no vibrations, which would spread the threshold, and no spin–orbit coupling, which would lower it for a heavy open-shell atom. It isn't the ion energy at which sputtering begins, since an ion passes on only part of its energy, and that has to be turned outwards.", "check_against_measurements": "Three thresholds in r²SCAN were checked against electron-beam damage. A threshold's largest part is the energy to free an atom, which was checked by 24 elements' cohesive energies, without zero-point or spin–orbit terms. In r²SCAN those are a mean of 0.36 eV (6%) off, and the differences between elements 0.51 eV (25%), of which 94% have the right sign. The three thresholds meet the marks that were set beforehand, and those differences miss theirs, of 20%. Neither check has a surface of this sort, so it's unchecked.", "slab": "Hf₃₆H₁₂O₇₈, over 131 Å². The slab was cut from the bulk crystal, with 3 trilayers, of which the lowest is held. Water was split on it, at places that were sought with the learned potential PET-MAD and ranked in r²SCAN+rVV10. Its back has the same ending, which is held too. A terminal OH can lean over to bridge two Hf at almost no change of energy, so an adsorbate can move it. On the like face of ZrO₂ every OH is bridging. Its lattice is r²SCAN+rVV10's, from our DFT code. Its free atoms were relaxed in r²SCAN in VASP, to a largest force of 0.04 eV/Å.", "threshold_in_r²SCAN": {"eV": 5.74, "between_eV": [5.585, 5.892], "found": "as the middle of those two kicks, to within 2.7%", "the_H_leaves_just_above_it_as": "H", "ratio_to_the_frozen_removal_energy": 1.14}, "the_kicked_atoms": {"about": "In r²SCAN, before the kick. Bonds are judged by distance, up to 1.25 times the covalent radii's sum, but none is counted between a compound's cations, and only one for an H on a non-metal. Bader's charges scatter by about 0.1 e between like atoms.", "kicked_mass_Da": 1.0, "depth_of_the_H_under_the_highest_atom_Å": 0.0, "bonds_to_the_rest_Å": {"H–O": [0.96]}, "Bader_charges_e": {"the_kicked_H": 0.62, "mean_of_the_atoms_that_hold_it": {"O": -1.29}}, "the_slab's_gap_on_these_k_points_eV": 4.91}, "frozen_removal_energy": {"about": "The energy to take the kicked atoms far away with every atom frozen, theirs and the slab's, as single points on the r²SCAN structure. The slab and the free atoms are each neutral, and each the lowest that a few starting spins led to. The other methods start from r²SCAN's electronic states, and only rVV10 has long-range dispersion. Nothing relaxes, so it's more than a desorption energy.", "eV": {"r²SCAN": 5.04, "r²SCAN+rVV10": 5.07, "PBEsol": 5.31, "RPBE": 4.86, "HSE06": 5.08}, "the_methods": "agree that it costs energy", "spread_eV": 0.45, "spread_%_of_r²SCAN's": 8.9, "moments_in_r²SCAN_μB": {"free H": 1, "the slab that is left": 1.0}}, "trials_in_r²SCAN": [{"kick_eV": 5.585, "outcome": "the H turned back", "after_fs": 13, "steps_calculated": 28, "highest_rise_Å": 1.37, "gained_by_changes_of_spin_state_eV": 0.04, "drift_of_the_total_energy_%_of_the_kick": 0.7}, {"kick_eV": 5.892, "outcome": "H leaves", "after_fs": 24, "steps_calculated": 46, "highest_rise_Å": 2.52, "kinetic_energy_along_the_normal_eV": 0.2, "binding_that_remains_eV": 0.02, "spare_eV": 0.17, "gained_by_changes_of_spin_state_eV": 0.02, "drift_of_the_total_energy_%_of_the_kick": 0.4}, {"kick_eV": 7.362, "outcome": "H leaves", "after_fs": 12, "steps_calculated": 38, "highest_rise_Å": 2.78, "kinetic_energy_along_the_normal_eV": 1.89, "binding_that_remains_eV": 0.01, "spare_eV": 1.86, "gained_by_changes_of_spin_state_eV": 0.01, "drift_of_the_total_energy_%_of_the_kick": 0.3}], "the_slowest_flight_that_left": {"about": "In r²SCAN, after the kick of 5.892 eV. The rise, the kinetic energy and the pull are along the normal, for the centre of mass of the kicked atoms with any ligands that hung on them, less any that have broken away. Their moment is that within the PAW spheres, which hold only part of it.", "columns": ["fs", "rise_Å", "kinetic_energy_eV", "the_cell's_potential_energy_eV", "pull_back_eV_per_Å", "moment_μB"], "rows": [[1.69, 0.53, 4.04, 1.75, 5.39, 0.0], [3.93, 1.03, 1.44, 3.93, 4.82, 0.0], [8.69, 1.52, 0.24, 5.02, 0.8, 0.33], [16.61, 2.02, 0.21, 5.17, 0.01, 0.38], [24.5, 2.52, 0.2, 5.19, 0.02, 0.38]], "hardest_pull_eV_per_Å": 5.46, "at_a_rise_of_Å": 0.62, "as_H_comes_clear": {"angle_from_the_normal_deg": 57, "kinetic_energy_of_its_sideways_motion_eV": 0.47, "kinetic_energy_of_the_slab_eV": 0.05, "largest_move_of_an_atom_of_the_slab_Å": 0.18}}, "least_energy_of_a_particle_that_could_give_the_kick": {"about": "By the kinematics of one elastic head-on collision, from the r²SCAN threshold. They hold only for one direct hit from behind the atom, as by an electron that has crossed a thin foil, and aren't thresholds for a plasma's ions.", "an_ion_eV": {"He": 8.93, "Ne": 31.7, "Ar": 59.8, "Kr": 122.0, "Xe": 190.0}, "an_electron_keV": 2.63}, "tests_of_the_method": {"The frozen removal energy in r²SCAN on a shifted 2×2 mesh": {"eV": 5.04, "difference_eV": 0.0, "difference_%": 0.0}}, "structure": {"about": "In Å, with atoms counted from 0.", "cell": [[11.87, 0.0, 0.0], [-4.945, 11.033, 0.0], [0.0, 0.0, 25.3]], "symbols": ["H", "H", "H", "O", "O", "O", "H", "H", "H", "O", "O", "O", "O", "O", "O", "O", "O", "O", "Hf", "Hf", "Hf", "O", "O", "O", "Hf", "Hf", "Hf", "Hf", "Hf", "Hf", "O", "O", "O", "Hf", "Hf", "Hf", "O", "O", "O", "O", "O", "O", "O", "O", "O", "O", "O", "O", "O", "O", "O", "O", "O", "O", "Hf", "Hf", "Hf", "Hf", "Hf", "Hf", "O", "O", "O", "Hf", "Hf", "Hf", "O", "O", "O", "Hf", "Hf", "Hf", "O", "O", "O", "O", "O", "O", "O", "O", "O", "O", "O", "O", "O", "O", "O", "O", "O", "O", "Hf", "Hf", "Hf", "O", "O", "O", "Hf", "Hf", "Hf", "Hf", "Hf", "Hf", "O", "O", "O", "Hf", "Hf", "Hf", "O", "O", "O", "O", "O", "O", "O", "O", "O", "H", "H", "H", "O", "O", "O", "H", "H", "H"], "positions": [[0.148, 4.439, 2.0], [6.411, 8.122, 2.001], [5.751, 0.775, 2.004], [0.933, 4.409, 2.553], [7.196, 8.091, 2.554], [6.536, 0.742, 2.556], [1.708, 5.995, 2.787], [-3.897, 9.674, 2.787], [7.313, 2.317, 2.789], [2.221, 6.74, 3.193], [-3.384, 10.418, 3.194], [7.827, 3.063, 3.194], [-0.62, 7.793, 3.717], [10.59, 0.437, 3.717], [4.985, 4.115, 3.717], [4.84, 7.878, 3.891], [4.18, 0.523, 3.891], [-1.425, 4.201, 3.891], [9.5, 2.307, 4.263], [-1.71, 9.662, 4.263], [3.895, 5.984, 4.263], [2.403, 9.348, 4.307], [8.008, 5.67, 4.308], [1.743, 1.992, 4.309], [-1.849, 6.241, 4.467], [4.416, 9.918, 4.467], [3.756, 2.563, 4.468], [0.655, 3.841, 4.484], [6.92, 7.519, 4.484], [6.26, 0.164, 4.485], [-2.957, 8.05, 4.527], [8.253, 0.694, 4.528], [2.648, 4.372, 4.528], [1.168, 7.764, 4.787], [0.508, 0.409, 4.787], [6.774, 4.087, 4.787], [0.213, 5.793, 5.187], [6.478, 9.47, 5.187], [5.817, 2.116, 5.188], [-0.556, 2.245, 5.378], [5.71, 5.923, 5.378], [0.104, 9.6, 5.378], [2.897, 6.879, 5.728], [-2.708, 10.556, 5.728], [8.502, 3.201, 5.728], [-1.902, 6.449, 6.431], [4.363, 10.126, 6.431], [3.703, 2.771, 6.431], [6.61, 0.144, 6.788], [7.271, 7.499, 6.788], [1.005, 3.822, 6.788], [0.866, 7.658, 6.933], [6.471, 3.98, 6.933], [0.206, 0.303, 6.933], [-0.117, 5.653, 7.292], [5.488, 1.976, 7.293], [6.148, 9.331, 7.292], [5.995, 5.953, 7.54], [-0.27, 2.276, 7.54], [0.39, 9.631, 7.54], [4.226, 0.411, 7.615], [4.886, 7.766, 7.615], [-1.379, 4.088, 7.615], [-2.697, 10.847, 7.75], [2.908, 7.17, 7.75], [8.513, 3.492, 7.75], [9.625, 1.682, 7.684], [-1.585, 9.038, 7.684], [4.02, 5.36, 7.684], [-2.848, 7.474, 7.979], [8.362, 0.119, 7.979], [2.757, 3.797, 7.98], [8.036, 5.467, 8.35], [2.431, 9.145, 8.35], [1.771, 1.79, 8.35], [1.629, 5.631, 8.489], [7.234, 1.953, 8.489], [-3.976, 9.308, 8.489], [-1.06, 6.676, 8.839], [5.205, 10.353, 8.839], [4.545, 2.998, 8.839], [5.988, 6.211, 9.566], [0.383, 9.889, 9.566], [-0.277, 2.533, 9.566], [-2.412, 10.873, 9.919], [8.798, 3.518, 9.919], [3.193, 7.196, 9.919], [-3.18, 7.343, 10.07], [3.085, 11.021, 10.07], [2.424, 3.666, 10.07], [2.128, 9.034, 10.5], [7.733, 5.357, 10.5], [1.468, 1.679, 10.5], [-0.012, 5.072, 10.746], [6.254, 8.749, 10.746], [5.593, 1.394, 10.746], [-3.624, 9.278, 10.804], [7.586, 1.923, 10.804], [1.981, 5.6, 10.804], [-1.111, 6.888, 10.797], [5.155, 10.566, 10.797], [4.494, 3.21, 10.797], [0.901, 7.448, 10.986], [6.506, 3.77, 10.986], [0.241, 0.093, 10.986], [-1.259, 3.464, 11.015], [-0.599, 10.819, 11.015], [5.006, 7.141, 11.015], [-1.545, 8.923, 11.39], [4.059, 5.245, 11.39], [9.665, 1.567, 11.39], [-2.346, 5.343, 11.547], [3.92, 9.021, 11.547], [3.259, 1.666, 11.546], [6.683, 6.396, 12.073], [1.078, 10.073, 12.073], [0.417, 2.718, 12.073], [7.193, 7.143, 12.49], [1.588, 10.82, 12.49], [0.928, 3.465, 12.49], [7.971, 8.698, 12.728], [7.311, 1.342, 12.728], [1.705, 5.02, 12.728], [-3.12, 8.659, 13.294], [8.09, 1.303, 13.294], [2.485, 4.981, 13.294]], "held_atoms": [0, 1, 2, 3, 4, 5, 6, 7, 8, 9, 10, 11, 12, 13, 14, 15, 16, 17, 18, 19, 20, 21, 22, 23, 24, 25, 26, 27, 28, 29, 30, 31, 32, 33, 34, 35, 36, 37, 38, 39, 40, 41, 42, 43, 44], "kicked_atoms": [123], "direction_of_the_kick": [0, 0, 1], "moves_of_over_0.2_Å_by_the_end_of_the_trial_at_5.892_eV": {"H 123": [-2.15, 0.25, 2.52]}}, "run_times": ["r²SCAN relaxation in VASP (126 atoms): 654 s on 32 vCPUs (AMD EPYC).", "single point in VASP (r²SCAN), 6 runs (125 to 126 atoms): 118 to 593 s each on 32 vCPUs (AMD EPYC, Intel Xeon).", "single points of a free atom or molecule in VASP, in several spin states (r²SCAN) (1 atoms): 19 s on 16 vCPUs (Intel Xeon).", "a leg of a r²SCAN trajectory in VASP, 3 runs (126 atoms): 3,674 to 4,027 s each on 32 vCPUs (AMD EPYC).", "single points in VASP (r²SCAN, r²SCAN+rVV10, PBEsol, RPBE), 2 runs (125 to 126 atoms): 376 to 446 s each on 32 vCPUs (AMD EPYC, Intel Xeon).", "single points of a free atom or molecule in VASP, in several spin states (r²SCAN, r²SCAN+rVV10, PBEsol, RPBE) (1 atoms): 44 s on 16 vCPUs (Intel Xeon).", "r²SCAN single point in VASP, with Bader's charges by critic2 (126 atoms): 134 s on 32 vCPUs (Intel Xeon).", "single points in VASP (r²SCAN, HSE06), 2 runs (125 to 126 atoms): 1,081 to 1,831 s each on 32 vCPUs (AMD EPYC).", "single points of a free atom or molecule in VASP, in several spin states (r²SCAN, HSE06) (1 atoms): 64 s on 16 vCPUs (AMD EPYC)."]}